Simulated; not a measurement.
{"formula": "C12H12N10NiO4S2", "space_group": "P-1", "property": "band gap and magnetic moments under pressure", "method": {"name": "r²SCAN+rVV10, from cells of slightly less and more volume with the shape and atoms relaxed, at 0 K", "program": "dft", "known_error": "In our tests of r²SCAN on nine mostly stiff crystals without moments, the gap's dE/d ln V was on average 1.0 eV from the measured one and its dE/dP 7 meV per GPa, though a soft crystal's error per GPa can be many times that, and those tests say nothing of a magnet's slopes."}, "notes": ["Its molecules, chains or layers are only weakly bound to one another, so the modulus, and any slope per GPa, is rough.", "The remaining notes are on the crystal's structure and ground state.", "Without a U, the gap in r²SCAN+rVV10 of a compound with moments on an open d shell can be several times too narrow.", "r²SCAN+rVV10 can choose the wrong magnetic order, or give one to a crystal that really has none."], "caution": "Some of these results are doubtful; see the notes after them.", "values": {"gap_slope_with_pressure_meV_per_GPa": -6.7, "gap_slope_with_log_volume_eV": 0.1, "least_direct_gap_slope_with_log_volume_eV": 0.22, "log_moment_slope_with_log_volume": 0.01, "hydrostatic_bulk_modulus_GPa": 15.6}, "structure": {"cell": {"a": 7.529, "b": 7.887, "c": 8.839, "alpha": 106.2, "beta": 108.46, "gamma": 104.16}, "sites": [["Ni", "1a", 0, 0, 0], ["C", "2i", 0.0242, 0.1729, 0.7381], ["C", "2i", 0.226, 0.0833, 0.3989], ["C", "2i", 0.3728, 0.0361, 0.6592], ["C", "2i", 0.4592, 0.2286, 0.1233], ["C", "2i", 0.4689, 0.6779, 0.3757], ["C", "2i", 0.4733, 0.7961, 0.2777], ["O", "2i", 0.0154, 0.7317, 0.9288], ["O", "2i", 0.3359, 0.5205, 0.3245], ["N", "2i", 0.0624, 0.8122, 0.4095], ["N", "2i", 0.0691, 0.9905, 0.2476], ["N", "2i", 0.2259, 0.9783, 0.4978], ["N", "2i", 0.2943, 0.1158, 0.0558], ["N", "2i", 0.3749, 0.2528, 0.4628], ["H", "2i", 0.1104, 0.3731, 0.1557], ["H", "2i", 0.1155, 0.7216, 0.8817], ["H", "2i", 0.16, 0.2828, 0.8412], ["H", "2i", 0.3542, 0.9408, 0.7255], ["H", "2i", 0.3654, 0.3449, 0.3989], ["H", "2i", 0.3531, 0.7448, 0.1505], ["S", "2i", 0.3134, 0.6145, 0.7726]], "relaxed_in": "r²SCAN+rVV10", "starting_structure": "a measured one from the Crystallography Open Database"}, "ground_state": {"method": "r²SCAN+rVV10", "program": "dft", "energy_above_hull_meV_per_atom": 210, "band_gap_eV": 2.55, "magnetic_order": "ferromagnetic", "kind_of_order_is_decided_in_this_method": false}, "notes_on_the_results": {"notes": ["With 2% less and more volume (steps of 0.02 in ln V), and the shape and atoms relaxed, in the same magnetic order, the pressure changes by +0.34 and −0.29 GPa, which is a bulk modulus of 15.6 GPa. Each 1% of volume changes a by 0.32%, b by 0.54% and c by 0.32%, and the angles too.", "The r²SCAN+rVV10 gap changes by −3 meV when squeezed and by +1 meV when stretched, so dE/d ln V is 0.10 eV and dE/dP is −6.7 meV per GPa. The two sides differ, so that slope is rough.", "The least direct gap changes by −6 meV when squeezed and by +3 meV when stretched, so its dE/d ln V is 0.22 eV and its dE/dP is −14.1 meV per GPa. The two sides differ, so that slope is rough.", "The integral of the spin density's size, which is 0.05 μB per atom, changes by −0.02% when squeezed and by +0.02% when stretched, so d ln m/d ln V is 0.01. The net moment doesn't change.", "A slope of under 1 eV in the volume is within the method's error, so even its sign is unsure.", "The remaining notes are on the crystal's structure and ground state.", "Its volume ends 6% smaller than in the measured structure from which it began. The calculation leaves out thermal and zero-point expansion.", "The magnetic order is undecided, since the lowest states are too close to rank with confidence. The spins lie 7.5 Å or more apart and hardly couple, so they would be paramagnetic at all but the lowest temperatures."]}, "run_times": {"this_property": ["r²SCAN+rVV10 relaxation in a fixed cell, 11 runs (41 atoms, 100 k-points, spin-polarised): from 84 s (1 step) to 6.4 min (7 steps) on 16 vCPUs (Intel Xeon), summing to 36 min.", "r²SCAN+rVV10 single point with band energies, 3 runs (41 atoms, 100 k-points, bands at 55 k-points, spin-polarised): 49 to 83 s each on 16 vCPUs (Intel Xeon), summing to 3.1 min.", "Together these used 10 vCPU-hours."]}}